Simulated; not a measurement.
{"formula": "Au3Sn2Bi3", "space_group": "Cmcm", "property": "orbital make-up of the electronic states", "method": {"name": "r²SCAN+rVV10, with Löwdin's projections of the states", "program": "our DFT code", "known_error": "In our tests on 61 crystals, our DFT code and VASP agreed within 0.05 eV on a centre and 1 point on a share nine times in ten, but another choice of orbitals often changes a share by 10 to 60% of itself, and typically moves a centre by 0.1 eV, or by 0.3 for an early metal's d and 0.7 for a metal's p."}, "notes": ["Our DFT code projects the states on free atoms' orbitals, made orthogonal by Löwdin's method, and our own script averages over energy, so counts and shares are approximate.", "A shell's centre is the mean energy of the middle 80% of its filled states, over all its element's atoms, and its marks are the means around their 10% and 90% points. Its count includes its share of the bonds, so a formally empty shell has one too.", "Energies are from the Fermi level, and states are counted down to −12 eV, or −17 for Sn 5s, Sn 5p, Bi 6s and Bi 6p. A shell may have gaps between its marks, so its centre is a mean and needn't be a level. Weight in a distant band can pull a mark far out, and the centre too.", "Densities of states are of both spins, and are converged to about 5%, except beside narrow peaks and in dips. Those at the Fermi level are averaged over about 0.1 eV, so beside a steep edge they take in its tail.", "The rest of the states lies in shells that aren't named, such as most elements' outer s, or in no orbital, as between the atoms. Most metals' empty p shells aren't projected on, so their neighbours' counts and shares take in part of that weight.", "These states are calculated without spin–orbit coupling, which would split Au 5d, Bi 6p and Sn 5p."], "structure": {"cell": {"a": 4.159, "b": 12.797, "c": 15.029}, "sites": [["Au", "4c", 0, 0.1624, 0.25], ["Au", "8f", 0, 0.1031, 0.5372], ["Sn", "8f", 0, 0.2672, 0.0913], ["Bi", "4c", 0, 0.9228, 0.25], ["Bi", "8f", 0, 0.45, 0.6178]], "relaxed_in": "r²SCAN+rVV10", "starting_structure": "a calculated one from the Alexandria database"}, "values": {"filled_shells": {"Au 5d": {"electrons_per_atom": 9.6, "centre_eV": -4.9, "lower_mark_eV": -6.0, "upper_mark_eV": -3.5}, "Sn 5s": {"electrons_per_atom": 1.7, "centre_eV": -6.99, "lower_mark_eV": -9.5, "upper_mark_eV": -1.5}, "Sn 5p": {"electrons_per_atom": 2.5, "centre_eV": -3.54, "lower_mark_eV": -7.8, "upper_mark_eV": -0.7}, "Bi 6s": {"electrons_per_atom": 1.9, "centre_eV": -10.88, "lower_mark_eV": -12.8, "upper_mark_eV": -4.8}, "Bi 6p": {"electrons_per_atom": 3.1, "centre_eV": -3.18, "lower_mark_eV": -7.4, "upper_mark_eV": -0.6}}, "states_at_the_fermi_level_per_eV_per_atom": 0.39, "mean_states_per_eV_per_atom_in_ranges_from_the_fermi_level": {"−1.5 to 0 eV": 0.44, "−0.3 to 0 eV": 0.41, "0 to 0.3 eV": 0.39, "0 to 1.5 eV": 0.42}, "shares_at_the_fermi_level_percent": {"Bi 6p": 48, "Sn 5p": 23, "Au 5d": 8, "Sn 5s": 5, "Bi 6s": 2, "the rest": 13}, "states_at_the_fermi_level_per_eV_per_atom_of_its_element": {"Au 5d": 0.088, "Sn 5s": 0.086, "Sn 5p": 0.36, "Bi 6s": 0.025, "Bi 6p": 0.5}}, "ground_state": {"method": "r²SCAN+rVV10", "program": "our DFT code", "energy_above_hull_meV_per_atom": 85, "magnetic_order": "none"}, "notes_on_the_results": {"notes": ["Within 1.5 eV of the Fermi level the density of states, per eV and atom and averaged over about 0.1 eV, is highest (0.50) at the lower end of that range. Within 1.5 eV of the Fermi level it is lowest (0.36) at +0.35 eV."]}, "run_times": {"this_property": ["Our DFT code, r²SCAN+rVV10 single point with density of states (16 atoms, 243 k-points, 1,445-point k-mesh for the density of states): 2.4 min on 16 vCPUs (Intel Xeon)."]}}